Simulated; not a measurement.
{"formula": "Ba2Cu2Cd2S5", "space_group": "C2/m", "property": "point defect", "of": {"defect": "interstitial H"}, "method": {"name": "HSE06 supercell at one k-point, with the atoms held where r²SCAN left them after a search in PBEsol, and corrected for its size", "program": "VASP 6.6.1, with our DFT code for the band gap and the permittivities, and pydefect 0.10.1 for the correction", "known_error": "Hydrogen's levels were 0.09 eV from measured ones on average in eight semiconductors."}, "notes": ["Charges from +1 to −1 were calculated, in a supercell of 55 atoms whose images lie 10.1 Å apart. There, at one mean-value k-point, away from Γ, VASP relaxed twelve defect structures with PBEsol, and then, with r²SCAN, the best at each charge that the defect held. A relaxation stops, often at its first step in the second functional, once it is predicted to gain under 4 meV more in the first or 8 meV in the second, and that gain is counted. One that runs out of steps may have up to 50 meV left. The size correction (after Kumagai and Oba) uses a static permittivity of 11.6 to 19.9 by axis.", "Only its likeliest places were calculated, so a lower one may have been missed. Only the nearest neighbours are listed, so longer bonds may be left out.", "The remaining notes are on the crystal's structure and ground state.", "r²SCAN puts Cu's and Ag's filled d levels too high, so such a compound's gap is typically 0.6 to 1.1 eV too narrow, and can close."], "structure": {"cell": {"a": 14.717, "b": 4.102, "c": 9.204, "beta": 113.58}, "sites": [["Ba", "4i", 0.3298, 0, 0.8038], ["Cu", "4i", 0.3759, 0, 0.4533], ["Cd", "4i", 0.0503, 0, 0.7572], ["S", "2a", 0, 0, 0], ["S", "4i", 0.1285, 0, 0.4409], ["S", "4i", 0.3369, 0, 0.1852]], "relaxed_in": "r²SCAN", "starting_structure": "a calculated one from the Open Quantum Materials Database"}, "values": {"host_band_gap_eV": 2.19, "stable_charges": [1, -1], "transition_levels": [{"charges": "+1/-1", "above_valence_band_eV": 1.2, "below_conduction_band_eV": 1.0}]}, "ground_state": {"method": "r²SCAN", "program": "our DFT code", "energy_above_hull_meV_per_atom": 9, "magnetic_order": "none"}, "notes_on_the_results": {"notes": ["VASP then ran HSE06 on four of the defect's structures and on the perfect cell, with the atoms held. Those are the states that were stable in r²SCAN or might become so, and the hybrid hasn't tested any other charge. The valence-band top is the perfect cell's highest level, moved by r²SCAN's step from its k-point to the true top, and the gap of 2.2 eV is HSE06's by our DFT code.", "As the Fermi level rises through the gap, the defect's charge goes from +1 to −1. (+1/−1) lies 1.20 eV above the valence-band top and 1.00 eV below the conduction-band bottom. It takes more than one electron at once (negative U), and there the charge 0 lies 0.24 eV higher.", "Counting from the valence-band top, the study from r²SCAN's energies, in the same gap, has (+1/0) at 1.03 eV; (0/−1) at 1.07 eV.", "At a charge of +1, it has 1 S at 1.39 Å. At a charge of −1, it has 2 Cu at 1.58 Å."]}, "run_times": {"this_property": ["Our DFT code, r²SCAN single point (11 atoms, 36 k-points): 12 s on 4 vCPUs (Intel Xeon).", "Our DFT code, HSE06 single point with band energies (11 atoms, 60 k-points, bands at 5 k-points): 3.1 min on 16 vCPUs (Intel Xeon).", "Our DFT code, r²SCAN single point with band energies (11 atoms, 108 k-points, bands at 4 k-points): 21 s on 4 vCPUs (Intel Xeon).", "Our DFT code, r²SCAN DFPT Γ-point phonons, permittivity and Born charges with their ground state (11 atoms, 108 k-points, further k-points of its own for the field's response): 80 s on 16 vCPUs (AMD EPYC).", "pydefect, finite-size charge corrections, 20 runs: 2 to 4 s each on 4 vCPUs, summing to 47 s.", "Its runs, timed or not, include those on the perfect crystal, and the semilocal search for the defect's structures."]}}